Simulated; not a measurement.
{"formula": "ZnWO4", "space_group": "P2/c", "property": "a first look at the mean thermal expansion and, from orthorhombic up, each axis's", "method": {"name": "quasi-harmonic phonons in a learned potential, starting from the crystal as relaxed in r²SCAN", "program": "the learned potential PET-OMAD", "settings": {"potential": "PET-OMAD"}, "run_in": "PET-OMAD", "by_quantity": ["bulk modulus: PET-OMAD, Reuss's bound at 300 K, on a structure that the potential relaxed and DFT didn't", "Grüneisen parameter: PET-OMAD, quasi-harmonic to first order, on a structure that the potential relaxed and DFT didn't, at 300 K", "heat capacity: PET-OMAD, quasi-harmonic to first order, at constant pressure, on a structure that the potential relaxed and DFT didn't, at 300 K", "linear thermal expansion: PET-OMAD, quasi-harmonic to first order, on a structure that the potential relaxed and DFT didn't, at 300 K; a mean over directions", "mean linear thermal expansion: PET-OMAD, quasi-harmonic to first order, on a structure that the potential relaxed and DFT didn't; a mean over directions"], "in_general": "The potential, not DFT, relaxes the crystal, whose phonons are calculated with it pulled and pushed. Grüneisen's relation gives the expansion, at the volume of 0 K. A potential's phonons can change erratically with strain. Which axis expands most is often wrong. The potential gives the forces and stresses. Our own scripts relax the crystal and take its compliance and force constants by finite differences, phonopy interpolates those, and the scripts sum over the modes.", "caveats": ["This first-order formula was chosen here over the full quasi-harmonic one because it matched measured expansions better, and this crystal may have been among those compared."]}, "structure": {"cell": {"a": 4.675, "b": 5.725, "c": 4.912, "beta": 90.57}, "sites": [["Zn", "2e", 0, 0.1797, 0.25], ["W", "2f", 0.5, 0.683, 0.25], ["O", "4g", 0.2438, 0.124, 0.5969], ["O", "4g", 0.2832, 0.394, 0.0635]], "relaxed_in": "r²SCAN", "starting_structure": "a measured one from the Crystallography Open Database"}, "values": {"mean_linear_thermal_expansion_at_300_K_by_a_learned_potential_in_10⁻⁶/K": 8.6, "mean_linear_thermal_expansion_from_300_to_1000_K_by_a_learned_potential_in_10⁻⁶/K": 9.9, "mean_Grüneisen_parameter_at_300_K_by_a_learned_potential": 1.31, "thermal_pressure_coefficient_at_300_K_by_a_learned_potential_in_MPa/K": 3.74, "Reuss_bulk_modulus_at_300_K_by_a_learned_potential_in_GPa": "140.1 (and 151.3 at 0 K without vibrations)", "heat_capacity_at_constant_pressure_at_300_K_by_a_learned_potential_in_J/(K·mol_of_atoms)": 19.1, "thermal_expansion_along_a_at_300_K_by_a_learned_potential_in_10⁻⁶/K": null, "thermal_expansion_along_b_at_300_K_by_a_learned_potential_in_10⁻⁶/K": null, "thermal_expansion_along_c_at_300_K_by_a_learned_potential_in_10⁻⁶/K": null}, "notes_on_the_results": {"notes": ["Thermal expansion, quasi-harmonic to first order, in the learned potential PET-OMAD, which learned PBEsol. The potential itself relaxed the crystal, to 10.94 Å³ per atom, and every value here is for that structure, which DFT didn't relax. The phonons are on a dense mesh, with the crystal pulled and pushed a little. This tool gives the axes only where the symmetry is clearly orthorhombic or higher. It leaves out electrons, spins, defects, melting and other changes of phase, and any anharmonicity beyond the modes' shift with strain.", "At 300 K the mean linear coefficient is 8.6 × 10⁻⁶/K. The mean coefficient is 4.7 at 100 K, 7.3 at 200 K, 9.3 at 400 K, 9.7 at 500 K, 10.1 at 700 K, 10.3 at 1000 K and 10.4 at 1300 K, and averages 9.9 from 300 to 1000 K. The modes and the stiffness are kept as at 0 K, so a real crystal's coefficient usually rises further when hot.", "At 300 K the coefficient is the mean Grüneisen parameter, 1.31, times the heat capacity, 2.85 J/(K cm³), over three times the bulk modulus, 144.8 GPa by Reuss's bound, all at the volume that zero-point motion gives at 0 K. The first two multiply to the thermal pressure coefficient, by which the pressure rises at fixed volume: 3.74 MPa/K.", "The lowest third of the modes, at 135 cm⁻¹ on average and with 45% of their kinetic energy on Zn, have a Grüneisen parameter of 1.92, and add 5.3 × 10⁻⁶/K to the mean coefficient. For the middle third (309 cm⁻¹, 88% on O) those are 0.76 and 1.8, and for the highest (651 cm⁻¹, 95% on O) 1.07 and 1.5.", "Zero-point motion changes the static crystal's volume by +0.67%, and warming to 300 K by a further +0.49%. That takes the bulk modulus from the static crystal's 151.3 GPa to 140.1. The heat capacity at 300 K is 18.9 J/(K·mol of atoms) at constant volume, and 19.1 at constant pressure."]}, "run_times": {"this_calculation": ["The learned potential PET-OMAD, relaxation (12 atoms): 13 s on 4 vCPUs (AMD EPYC).", "The learned potential PET-OMAD, relaxation, and quasi-harmonic phonons in supercells (12-atom unit cell): 83 s on 4 vCPUs (AMD EPYC).", "Together these used 6.4 vCPU-minutes."]}}